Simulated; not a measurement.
{"formula": "Fe2OCl2", "space_group": "Fddd", "property": "magnetic ground state among collinear orders", "method": {"name": "r²SCAN+U (U = 2.5 eV on Fe)", "program": "dft", "known_error": "On oxides and halides with a U in our tests, it told rightly whether a magnet has a net moment or is an antiferromagnet in 158 of 184, missed measured ordered moments by 0.3 μB on average, and gave an order to 10 of 11 that really have none. Its competing phases and elements may have used any of our builds. Put on one zero, their energies agreed within 0.13 meV per atom in nine of ten, but about one magnetic run in fifty ended in another state."}, "notes": ["The moments are spins alone, and a site's is that within a sphere whose radius is about 0.4 of its atom's shortest bond.", "In our tests on five chlorides and bromides, the gap in r²SCAN with a U was up to 1.5 eV too narrow."], "caution": "Some of these results are doubtful; see the notes after them.", "structure": {"origin_choice": 2, "cell": {"a": 6.21, "b": 10.069, "c": 10.875}, "sites": [["Fe", "16c", 0, 0, 0], ["O", "8a", 0.125, 0.125, 0.125], ["Cl", "16f", 0.125, 0.4448, 0.125]], "relaxed_in": "r²SCAN+U (U = 2.5 eV on Fe)", "starting_structure": "a calculated one from the Alexandria database"}, "values": {"magnetic_order": "antiferromagnetic", "kind_of_order_is_decided_in_this_method": true, "net_moment_μB_per_formula_unit": 0.0, "site_moments_μB": {"Fe": [3.35, -3.35]}, "list_of_orders": [{"order": "the ground state's order (spins opposed in all of the Fe–Fe pairs at 2.97 Å, none at 3.14 Å, all at 3.72 Å, all at 4.85 Å and none at 5.40 Å)", "energy_meV_per_magnetic_atom": -49}, {"order": "spins opposed in none of the Fe–Fe pairs at 2.97 Å, all at 3.14 Å, all at 3.72 Å, all at 4.85 Å and all at 5.40 Å", "energy_meV_per_magnetic_atom": -48}, {"order": "spins opposed in all of the Fe–Fe pairs at 2.97 Å, half at 3.14 Å, half at 3.72 Å, half at 4.85 Å and half at 5.40 Å", "energy_meV_per_magnetic_atom": -40}, {"order": "spins opposed in half of the Fe–Fe pairs at 2.97 Å, half at 3.14 Å, all at 3.72 Å, none at 4.85 Å and half at 5.40 Å", "energy_meV_per_magnetic_atom": -40}, {"order": "parallel spins", "energy_meV_per_magnetic_atom": 0}]}, "ground_state": {"method": "r²SCAN+U", "program": "dft", "energy_above_hull_meV_per_atom": 15}, "notes_on_the_results": {"notes": ["By their coarse meshes of k-points, the list's energies can be several meV off.", "The lowest calculated mixture of competing phases rests on the fitted energy of Fe, with which that metal's compounds are usually off by 0.1 eV for each of its atoms, and seldom by over 0.3. Alloys and other metal-rich compounds of Fe are left out in r²SCAN+U, and one of them might lower the mixture.", "Spins are opposed in all of the Fe–Fe pairs at 2.96 Å and in none at 3.13 Å. The spins form alternating (010) layers, 2.5 Å apart. The pairs that Cl bridges at over 140° are Fe–Cl–Fe at 5.39 Å (157°), all parallel.", "This is the lowest state found from 12 collinear starts. The list's distances and energies, per Fe, are from rougher runs with fewer k-points, on the structure relaxed from parallel spins. With the two compared states relaxed and with the full k-points, this state lies 50 meV per Fe below parallel spins. The list leaves out further states, from −39 up.", "The electrons with a U may settle in several states, and this is the lowest that a search found in this cell."]}}